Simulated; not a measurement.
{"material": "Cmcm BaPd(010) on P6₃/mcm Y₅Si₃(10-10)", "family": "joints between two conductors", "design": {"substrate": "Y5Si3", "film": "BaPd", "fit": 1}, "method": "One abrupt interface between two stoichiometric slabs in vacuum, at 0 K, with the film strained to the substrate. Indices are on the axes of each space group's standard setting. Each crystal was relaxed beforehand in r²SCAN+rVV10 in VASP. The learned potential PET-MAD ranked its faces and endings, and with D3 chose the arrangement, and but for magnetic metals and some other magnets set the film's thinning and inner displacements and each slab's far face, which DFT holds as they are. r²SCAN+rVV10 in our DFT code (PAW, 480 eV, dipole correction) relaxed up to 6 Å on each side of the interface, and the same atoms of each slab alone, for up to three pairs of endings. The values are those of the pair with the highest work of separation less the cost of its two cuts, which is the potential's less what the bare slabs gain in DFT.", "check_against_measurements": {"summary": "The works were compared with published values for 30 pairs. The 6 pairs of solid elements, whose values rest on estimated surface energies, were 0.27 J/m² off (root mean square), but the 24 of a metal on a carbide, nitride or boride, mostly measured as liquid drops and then raised by 28% (the median by which the solid metals' calculated surface energies exceed their liquids' measured surface tensions), were 1.3 J/m² too high on average, and their differences hardly beat predicting none (1.15 against 1.26 J/m²). The work functions of 41 faces, nearly all of elements, were 0.31 eV off, and 0.11 eV too low on average. Works between other compounds, and the distance, are unchecked. About a fifth of the library was added after this comparison: most of its magnets, ordered alloys and semimetals, every crystal of over 24 atoms, and those with Pr, Nd or a noble gas.", "properties": {"work of separation": {"bar": "missed, with an error in a change of 1.18 J/m², against a bar of 0.45 and 1.44 for predicting no change", "least_change_taken_as_resolved": "1.45 J/m²"}, "contact potential": {"bar": "missed, with an error in a change of 0.41 eV, against a bar of 0.30 and 0.82 for predicting no change", "least_change_taken_as_resolved": "0.45 eV"}}}, "warnings": ["Nothing tests how far the two crystals would react in time, or whether this interface could be grown. Other faces, endings or oxygen contents can give very different values."], "caution": "Some of these results are doubtful; see the notes after them.", "substrate": {"formula": "Y5Si3", "space_group": "P6_3/mcm", "lattice_lengths_A": [8.437, 8.437, 6.378], "face": "(10-10)", "cells_in_the_ending": 1, "outer_planes_before_relaxing": "Y₂, Y₂ at 0.7 Å, Si₂ at 1.1 Å, Si₂ at 2.6 Å", "on_the_relaxed_bare_face": "each element's outermost atom lies at a depth of 0.0 Å for Y and 0.8 Å for Si", "bare_work_function_eV": 3.0}, "film": {"formula": "BaPd", "space_group": "Cmcm", "lattice_lengths_A": [4.395, 11.812, 4.611], "face": "(010)", "cells_in_the_ending": 1, "outer_planes_before_relaxing": "Ba, Pd at 0.8 Å, Pd at 2.5 Å", "on_the_relaxed_bare_face": "each element's outermost atom lies at a depth of 0.0 Å for Ba and 0.9 Å for Pd", "note": "The lattice lengths are the unstrained crystal's, and the bare levels the strained film's.", "bare_work_function_eV": 2.13}, "fit": "8 cells of BaPd(010) on 3 of Y₅Si₃(10-10), with [100] along [1-210], in 161.4 Å² and 160 atoms; the film is strained by +3.7% and −4.0% in the plane and −0.3% along its normal", "values": {"work_of_separation_J_per_m2": 1.36, "shortest_distance_across_A": 2.85, "contact_potential_eV": -0.87}, "standard_errors": {}, "definitions": {"work_of_separation_J_per_m2": "The energy to part the interface into two relaxed slabs, with the film still strained.", "shortest_distance_across_A": "The shortest distance between an atom of the substrate and one of the film.", "contact_potential_eV": "The film's work function less the substrate's, on the bare faces that join."}, "search": ["the learned potential PET-MAD, with D3's dispersion, relaxed 30 placings of 3 pairs of endings, and has a work of separation of 1.44 J/m² for this one", "Y₅Si₃ ends, before relaxing and in one cell of its face, in Y₂, Y₂ at 0.7 Å, Si₂ at 1.1 Å, Si₂ at 2.6 Å", "BaPd ends, before relaxing and in one cell of its face, in Ba, Pd at 0.8 Å, Pd at 2.5 Å"], "other_endings": ["in the same DFT with Y₅Si₃ ending in Y₂Si₂, Y₂ at 1.8 Å, Y₂ at 2.4 Å, Si₂ at 2.9 Å, which ranks 0.18 J/m² behind: contact potential −0.90 eV and work of separation 1.18 J/m², with a bare work function of 3.03 eV for Y₅Si₃ and Pd–Si nearest across (its joined cell's furthest atom, of Pd, moved 1.21 Å; less sure, for a rearranged joined cell)", "in the same DFT with Y₅Si₃ ending in Si₂, Y₂ at 0.4 Å, Y₂ at 1.1 Å, Y₂Si₂ at 2.9 Å, which ranks 0.36 J/m² behind: contact potential −2.22 eV and work of separation 1.02 J/m², with a bare work function of 4.35 eV for Y₅Si₃ and Pd–Si nearest across (its joined cell's furthest atom, of Pd, moved 2.11 Å; less sure, for a rearranged joined cell and the start of a reaction or of mixing)"], "bonding": "shortest distance across 2.85 Å (Pd–Y, the film's atom first); contacts within 1.17 times their covalent radii and 0.7 Å of both atoms' shortest: Pd–Y 9.9 per nm² at 2.85–3.10 Å, Ba–Y 1.9 per nm² at 3.26–3.79 Å, Ba–Si 3.7 per nm² at 3.54–3.62 Å", "structure": {"cell_A": [[0.0, 8.437, 0.0], [-19.133, 0.0, 0.0], [0.0, 0.0, 38.4]], "symbols": "Y Y Si Si Y Y Y Y Si Si Si Si Y Y Y Y Y Y Si Si Y Y Y Y Si Si Si Si Y Y Y Y Y Y Si Si Y Y Y Y Si Si Si Si Y Y Y Y Y Y Si Si Y Y Y Y Si Si Si Si Y Y Y Y Y Y Si Si Y Y Y Y Si Si Si Si Y Y Y Y Y Y Si Si Y Y Y Y Si Si Si Si Y Y Y Y Ba Pd Pd Ba Ba Pd Pd Ba Ba Pd Pd Ba Ba Pd Pd Ba Ba Pd Pd Ba Ba Pd Pd Ba Ba Pd Pd Ba Ba Pd Pd Ba Ba Pd Pd Ba Ba Pd Pd Ba Ba Pd Pd Ba Ba Pd Pd Ba Ba Pd Pd Ba Ba Pd Pd Ba Ba Pd Pd Ba Ba Pd Pd Ba", "substrate_atoms": 96, "positions_from_the_learned_potential_A": [[-11.17, 2.4, 7.02], [-7.97, 6.04, 7.03], [-11.16, 5.21, 7.22], [-7.98, 3.22, 7.22], [-11.16, 7.4, 8.86], [-7.97, 1.03, 8.86], [-9.57, 4.22, 9.55], [-12.75, 4.22, 9.56], [-7.97, 6.79, 9.85], [-11.16, 1.65, 9.84], [-11.16, 5.89, 11.52], [-7.97, 2.54, 11.52], [-9.57, 8.44, 11.94], [-12.76, 8.44, 11.94], [-7.97, 5.25, 12.59], [-11.16, 3.19, 12.59], [-11.16, 6.27, 14.37], [-7.97, 2.16, 14.37], [-11.16, 0.89, 14.37], [-7.97, 7.54, 14.37], [-11.16, 3.2, 16.15], [-7.96, 5.26, 16.15], [-9.56, 8.43, 16.78], [-12.76, 0.0, 16.79], [-7.99, 2.57, 17.23], [-11.16, 5.89, 17.23], [-11.16, 1.67, 18.78], [-7.99, 6.81, 18.81], [-9.55, 4.31, 19.19], [-12.77, 4.29, 19.18], [-8.22, 1.03, 19.92], [-11.16, 7.48, 19.75], [-4.8, 2.4, 7.02], [-1.59, 6.04, 7.03], [-4.79, 5.21, 7.22], [-1.6, 3.22, 7.22], [-4.79, 7.4, 8.86], [-1.6, 1.03, 8.86], [-3.19, 4.22, 9.55], [-6.38, 4.22, 9.56], [-1.59, 6.79, 9.85], [-4.78, 1.65, 9.84], [-4.78, 5.89, 11.52], [-1.59, 2.54, 11.52], [-3.19, 8.44, 11.94], [-6.38, 8.44, 11.94], [-1.59, 5.25, 12.59], [-4.78, 3.19, 12.59], [-4.78, 6.27, 14.37], [-1.59, 2.16, 14.37], [-4.78, 0.89, 14.37], [-1.59, 7.54, 14.37], [-4.8, 3.18, 16.15], [-1.59, 5.24, 16.14], [-3.19, 0.0, 16.78], [-6.38, 0.01, 16.9], [-1.6, 2.55, 17.23], [-4.78, 5.87, 17.22], [-4.75, 1.64, 18.82], [-1.6, 6.77, 18.78], [-3.2, 4.15, 19.19], [-6.38, 4.21, 19.21], [-1.6, 0.97, 19.74], [-4.57, 7.41, 19.91], [-17.55, 2.4, 7.02], [-14.34, 6.04, 7.03], [-17.54, 5.21, 7.22], [-14.35, 3.22, 7.22], [-17.54, 7.4, 8.86], [-14.35, 1.03, 8.86], [-15.94, 4.22, 9.55], [-19.13, 4.22, 9.56], [-14.35, 6.79, 9.85], [-17.53, 1.65, 9.84], [-17.54, 5.89, 11.52], [-14.35, 2.54, 11.52], [-15.94, 8.44, 11.94], [0.0, 8.44, 11.94], [-14.35, 5.25, 12.59], [-17.54, 3.19, 12.59], [-17.54, 6.27, 14.37], [-14.35, 2.16, 14.37], [-17.54, 0.89, 14.37], [-14.35, 7.54, 14.37], [-17.53, 3.18, 16.15], [-14.36, 5.26, 16.15], [-15.94, 8.43, 16.9], [-19.13, 0.01, 16.79], [-14.35, 2.57, 17.23], [-17.55, 5.87, 17.23], [-17.56, 1.64, 18.82], [-14.31, 6.8, 18.82], [-15.95, 4.23, 19.21], [-19.12, 4.13, 19.18], [-14.14, 1.03, 19.91], [-17.79, 7.42, 19.91], [-18.38, 8.43, 31.38], [-15.99, 6.32, 30.41], [-18.39, 6.33, 28.91], [-15.99, 8.42, 28.09], [-18.3, 6.23, 25.25], [-15.99, 8.44, 24.52], [-18.41, 8.15, 22.68], [-16.77, 2.16, 22.26], [-13.59, 8.43, 31.38], [-11.21, 6.32, 30.41], [-13.61, 6.33, 28.91], [-11.2, 8.42, 28.09], [-13.62, 6.49, 25.66], [-11.22, 0.02, 24.59], [-13.57, 0.31, 22.69], [-11.19, 2.2, 22.2], [-8.81, 8.43, 31.38], [-6.43, 6.32, 30.41], [-8.82, 6.33, 28.91], [-6.42, 8.42, 28.09], [-8.77, 6.47, 25.64], [-6.42, 8.43, 24.53], [-8.88, 0.25, 22.66], [-5.61, 2.15, 22.27], [-4.03, 8.43, 31.38], [-1.64, 6.32, 30.41], [-4.04, 6.33, 28.91], [-1.64, 8.42, 28.09], [-4.1, 6.21, 25.25], [-1.64, 8.4, 24.6], [-4.0, 8.12, 22.69], [-1.65, 2.34, 22.7], [-18.38, 4.21, 31.38], [-15.99, 2.1, 30.41], [-18.39, 2.11, 28.91], [-15.99, 4.2, 28.09], [-18.34, 1.94, 25.65], [-15.99, 4.23, 24.78], [-17.84, 5.09, 21.51], [-15.17, 6.29, 22.27], [-13.59, 4.21, 31.38], [-11.21, 2.1, 30.41], [-13.61, 2.11, 28.91], [-11.2, 4.2, 28.09], [-13.66, 2.21, 25.25], [-11.2, 4.31, 25.03], [-14.08, 3.35, 21.5], [-11.22, 6.04, 22.7], [-8.81, 4.21, 31.38], [-6.43, 2.1, 30.41], [-8.82, 2.11, 28.91], [-6.42, 4.2, 28.09], [-8.74, 2.19, 25.24], [-6.43, 4.2, 24.77], [-8.28, 3.35, 21.51], [-7.2, 6.28, 22.26], [-4.03, 4.21, 31.38], [-1.64, 2.1, 30.41], [-4.04, 2.11, 28.91], [-1.64, 4.2, 28.09], [-4.06, 1.93, 25.66], [-1.63, 4.1, 25.02], [-4.52, 5.09, 21.5], [-1.62, 6.22, 22.2]], "relaxed_positions_A": [[-11.17, 2.4, 7.02], [-7.97, 6.04, 7.03], [-11.16, 5.21, 7.22], [-7.98, 3.22, 7.22], [-11.16, 7.4, 8.86], [-7.97, 1.03, 8.86], [-9.57, 4.22, 9.55], [-12.75, 4.22, 9.56], [-7.97, 6.79, 9.85], [-11.16, 1.65, 9.84], [-11.16, 5.89, 11.52], [-7.97, 2.54, 11.52], [-9.57, 8.44, 11.94], [-12.76, 8.44, 11.94], [-7.97, 5.25, 12.59], [-11.16, 3.19, 12.59], [-11.16, 6.27, 14.37], [-7.97, 2.16, 14.37], [-11.16, 0.89, 14.37], [-7.97, 7.54, 14.37], [-11.16, 3.19, 16.15], [-7.95, 5.26, 16.16], [-9.56, 8.43, 16.79], [-12.76, 0.01, 16.79], [-7.98, 2.57, 17.24], [-11.17, 5.9, 17.23], [-11.16, 1.66, 18.79], [-7.98, 6.81, 18.85], [-9.56, 4.29, 19.2], [-12.76, 4.27, 19.2], [-8.2, 1.03, 19.92], [-11.16, 7.49, 19.82], [-4.8, 2.4, 7.02], [-1.59, 6.04, 7.03], [-4.79, 5.21, 7.22], [-1.6, 3.22, 7.22], [-4.79, 7.4, 8.86], [-1.6, 1.03, 8.86], [-3.19, 4.22, 9.55], [-6.38, 4.22, 9.56], [-1.59, 6.79, 9.85], [-4.78, 1.65, 9.84], [-4.78, 5.89, 11.52], [-1.59, 2.54, 11.52], [-3.19, 8.44, 11.94], [-6.38, 8.44, 11.94], [-1.59, 5.25, 12.59], [-4.78, 3.19, 12.59], [-4.78, 6.27, 14.37], [-1.59, 2.16, 14.37], [-4.78, 0.89, 14.37], [-1.59, 7.54, 14.37], [-4.79, 3.17, 16.16], [-1.59, 5.24, 16.16], [-3.2, -0.01, 16.79], [-6.38, 0.01, 16.87], [-1.6, 2.53, 17.23], [-4.8, 5.86, 17.24], [-4.76, 1.63, 18.85], [-1.6, 6.78, 18.79], [-3.2, 4.17, 19.2], [-6.38, 4.21, 19.24], [-1.6, 0.95, 19.8], [-4.59, 7.4, 19.92], [-17.55, 2.4, 7.02], [-14.34, 6.04, 7.03], [-17.54, 5.21, 7.22], [-14.35, 3.22, 7.22], [-17.54, 7.4, 8.86], [-14.35, 1.03, 8.86], [-15.94, 4.22, 9.55], [-19.13, 4.22, 9.56], [-14.35, 6.79, 9.85], [-17.53, 1.65, 9.84], [-17.54, 5.89, 11.52], [-14.35, 2.54, 11.52], [-15.94, 8.44, 11.94], [0.0, 8.44, 11.94], [-14.35, 5.25, 12.59], [-17.54, 3.19, 12.59], [-17.54, 6.27, 14.37], [-14.35, 2.16, 14.37], [-17.54, 0.89, 14.37], [-14.35, 7.54, 14.37], [-17.52, 3.17, 16.16], [-14.36, 5.26, 16.16], [-15.95, 8.43, 16.87], [-19.13, 0.0, 16.79], [-14.36, 2.57, 17.24], [-17.55, 5.87, 17.24], [-17.55, 1.63, 18.85], [-14.32, 6.81, 18.85], [-15.95, 4.23, 19.24], [-19.13, 4.15, 19.2], [-14.16, 1.03, 19.92], [-17.77, 7.4, 19.92], [-18.37, 8.44, 31.49], [-15.99, 6.33, 30.52], [-18.39, 6.34, 29.02], [-15.98, 8.43, 28.2], [-18.31, 6.26, 25.33], [-15.99, 8.43, 24.61], [-18.44, 8.16, 22.7], [-16.76, 2.15, 22.32], [-13.59, 8.44, 31.49], [-11.21, 6.33, 30.52], [-13.6, 6.34, 29.02], [-11.2, 8.43, 28.2], [-13.63, 6.41, 25.72], [-11.21, 0.0, 24.66], [-13.53, 0.3, 22.71], [-11.18, 2.26, 22.28], [-8.81, 8.44, 31.49], [-6.42, 6.33, 30.52], [-8.82, 6.34, 29.02], [-6.42, 8.43, 28.2], [-8.78, 6.4, 25.71], [-6.41, 8.42, 24.61], [-8.9, 0.25, 22.69], [-5.62, 2.14, 22.33], [-4.02, 8.44, 31.49], [-1.64, 6.33, 30.52], [-4.04, 6.34, 29.02], [-1.63, 8.43, 28.2], [-4.09, 6.24, 25.33], [-1.64, 8.41, 24.67], [-3.97, 8.13, 22.71], [-1.65, 2.35, 22.75], [-18.37, 4.22, 31.49], [-15.99, 2.11, 30.52], [-18.39, 2.13, 29.02], [-15.98, 4.21, 28.2], [-18.34, 2.01, 25.71], [-15.98, 4.22, 24.81], [-17.83, 5.07, 21.56], [-15.19, 6.29, 22.34], [-13.59, 4.22, 31.49], [-11.21, 2.11, 30.52], [-13.6, 2.13, 29.02], [-11.2, 4.21, 28.2], [-13.65, 2.17, 25.33], [-11.2, 4.26, 25.09], [-14.09, 3.36, 21.56], [-11.23, 6.06, 22.75], [-8.81, 4.22, 31.49], [-6.42, 2.11, 30.52], [-8.82, 2.13, 29.02], [-6.42, 4.21, 28.2], [-8.74, 2.16, 25.32], [-6.42, 4.2, 24.81], [-8.26, 3.37, 21.55], [-7.19, 6.29, 22.32], [-4.02, 4.22, 31.49], [-1.64, 2.11, 30.52], [-4.04, 2.13, 29.02], [-1.63, 4.21, 28.2], [-4.06, 2.01, 25.72], [-1.63, 4.15, 25.09], [-4.52, 5.07, 21.56], [-1.62, 6.18, 22.29]], "largest_force_eV_per_A": 0.021}, "notes_on_the_results": {"warnings": ["The joined cell has rearranged, moving an atom of Pd in BaPd by 2.0 Å, and another search could end elsewhere.", "The crystals have begun to react or mix, and the values include that. These atoms have lost at least half of their shortest bonds to their own crystal, and are bonded to the other: 4 Pd of BaPd (from Ba to Y)."]}, "run_times": ["structure search with the learned potential PET-MAD and D3 (160 atoms): 299 s on 16 vCPUs (AMD EPYC).", "r²SCAN+rVV10 relaxation of a slab in our DFT code, 5 runs (96 to 160 atoms): 84 to 1,261 s each on 16 vCPUs (Intel Xeon).", "r²SCAN+rVV10 single point of a slab in our DFT code, 5 runs (96 to 160 atoms): 101 to 1,077 s each on 16 vCPUs (Intel Xeon).", "r²SCAN+rVV10 relaxation of a slab in our DFT code, 2 runs (64 to 160 atoms): 447 to 4,064 s each on 16 vCPUs (Intel Xeon).", "r²SCAN+rVV10 single point of a slab in our DFT code (64 atoms): 334 s on 16 vCPUs (Intel Xeon).", "r²SCAN+rVV10 relaxation of a slab in our DFT code (160 atoms): 3,873 s on 16 vCPUs (Intel Xeon).", "r²SCAN+rVV10 single point of a slab in our DFT code (160 atoms): 409 s on 60 vCPUs (AMD EPYC).", "a step, with no result as it stopped with an error, 2 runs: 284 to 698 s each on 16 vCPUs (Intel Xeon)."]}